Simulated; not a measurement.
{"formula": "GdPdHg", "space_group": "P-62m", "property": "relaxed structure and formation energy", "method": {"name": "r²SCAN", "program": "our DFT code", "known_error": "On alloys and other crystals with few anions or none in our tests, it missed measured formation enthalpies by 0.05 eV per atom and volumes by 1.5% on average. Its competing phases and elements may have used one too. Put on one zero, their energies agreed within 0.13 meV per atom in nine of ten, but about one magnetic run in fifty ended in another state."}, "notes": ["A learned potential took the relaxation's first steps, and DFT finished it. No distortion of lower symmetry was looked for, except any that an order of spins or orbitals brings, so the crystal may be unstable against one.", "The values with spin–orbit coupling rest on a further run, with no atom moved and the spins started along c. All the others leave it out. In our tests on six compounds, our DFT code and VASP differed by 0.01 eV per atom on average in the coupling's effect on the formation energy.", "The hull is built from a list of measured and predicted phases of these elements, in the same method. Most of those were relaxed by a learned potential and then loosely by DFT, which in a few left the potential's cell as it was.", "In our tests the cohesive energies of 22 transition metals missed by 0.4 eV per atom on average, and a compound carries its elements' errors in proportion.", "The states at the Fermi level are averaged over about 0.1 eV.", "A label such as Pd1 counts that element's sites, in the structure's order.", "Our list of phases has no other structure of this formula, so none was compared.", "r²SCAN can choose the wrong magnetic order in a metal."], "values": {"formation_energy_eV_per_atom": -0.732, "energy_above_hull_meV_per_atom": 0, "cohesive_energy_eV_per_atom": 3.59, "band_gap_eV": 0.0, "states_at_fermi_level_per_eV_per_atom": 0.63, "unenhanced_sommerfeld_coefficient_mJ_per_K2_per_mol_of_atoms": 1.48, "density_g_per_cm3": 11.77, "volume_Å3_per_atom": 21.83, "magnetic_order": "ferromagnetic", "kind_of_order_is_decided_in_this_method": true, "net_moment_μB_per_formula_unit": 7.47, "formation_energy_with_spin_orbit_eV_per_atom": -0.77, "band_gap_with_spin_orbit_eV": 0.0, "states_at_fermi_level_with_spin_orbit_per_eV_per_atom": 0.58, "dimensions_of_bonding": 3, "is_polar": false, "nearest_neighbours_Å": {"Pd–Hg": 2.81, "Gd–Pd": 3.04}, "neighbours": {"Gd": "5 Pd (4 at 3.04 and 1 at 3.06 Å) and 6 Hg (2 at 3.21 and 4 at 3.31 Å)", "Pd1": "6 Hg at 2.81 Å and 3 Gd at 3.06 Å", "Pd2": "3 Hg at 2.85 Å and 6 Gd at 3.04 Å", "Hg": "4 Pd (2 at 2.81 and 2 at 2.85 Å) and 6 Gd (2 at 3.21 and 4 at 3.31 Å)"}, "shortest_distances_of_other_pairs_Å": {"Hg–Hg": 3.58, "Gd–Gd": 3.82, "Pd–Pd": 3.82}, "lowest_mixture_of_other_formulas": [{"formula": "Gd3Pd2Hg3", "space_group": "P-62m", "share_of_atoms": 0.667, "formation_energy_eV_per_atom": -0.692, "structure_is_by_analogy": true}, {"formula": "GdPd3", "space_group": "Pm-3m", "share_of_atoms": 0.222, "formation_energy_eV_per_atom": -0.851, "structure_is_from": "the Materials Project"}, {"formula": "GdHg3", "space_group": "P6_3/mmc", "share_of_atoms": 0.111, "formation_energy_eV_per_atom": -0.412, "structure_is_from": "the Materials Project"}], "energy_above_that_mixture_meV_per_atom": -36}, "structure": {"cell": {"a": 7.707, "c": 3.82}, "sites": [["Gd", "3f", 0.3971, 0, 0], ["Pd", "1a", 0, 0, 0], ["Pd", "2d", "1/3", "2/3", 0.5], ["Hg", "3g", 0.732, 0, 0.5]], "relaxed_in": "r²SCAN", "before_relaxation": {"source": "a calculated one from the Open Quantum Materials Database", "space_group": "P-62m", "cell": {"a": 7.766, "c": 3.792}, "sites": [["Gd", "3f", 0.3949, 0, 0], ["Pd", "1a", 0, 0, 0], ["Pd", "2d", "1/3", "2/3", 0.5], ["Hg", "3g", 0.7284, 0, 0.5]]}}, "notes_on_the_results": {"notes": ["The formation energy is relative to ferromagnetic hcp Gd, fcc Pd (ferromagnetic in r²SCAN, unlike the real metal; the moments lower it by about 10 meV per atom) and solid Hg.", "The relaxed crystal is itself among the listed phases, one built by analogy with a form of SmPdHg."]}, "run_times": {"relaxation_and_ground_state": ["Our DFT code, r²SCAN single point, 6 runs (9 atoms, spin-polarised): from 23 s (54 k-points) to 82 s (637 k-points) on 4 vCPUs (AMD EPYC), summing to 4.6 min.", "Our DFT code, r²SCAN single point, 8 runs (spin-polarised): from 22 s (18 atoms, 5×5×5 k-mesh, light settings) to 2.4 min (18 atoms, 512 k-points) on 16 vCPUs (AMD EPYC), summing to 8.2 min.", "Our DFT code, r²SCAN relaxation (9 atoms, 250 k-points, spin-polarised, 5 steps): 31 s on 16 vCPUs (AMD EPYC).", "Our DFT code, r²SCAN single point with band energies (9 atoms, 1,024 k-points, bands at 128 k-points, spin-polarised): 54 s on 16 vCPUs (AMD EPYC).", "Our DFT code, r²SCAN single point with density of states (9 atoms, 128 k-points, 1,024-point k-mesh for the density of states, spin-polarised): 24 s on 16 vCPUs (AMD EPYC).", "Our DFT code, r²SCAN+SOC single point with density of states (9 atoms, 128 k-points, 1,024-point k-mesh for the density of states): 3.2 min on 16 vCPUs (AMD EPYC).", "Together these used 3.8 vCPU-hours."]}}